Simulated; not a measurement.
{"series": "A free film of antipolar orthorhombic (Pbca) ZrO2 with (100) faces, at its crystal's own lattice, bare", "what_changes": "the thickness", "about": "These values are gathered from the members' own records, and the series may have further members that aren't given here. A pair of members is compared in the methods that have both. The methods disagree on it if two put it in opposite orders, each by more than any stated margin, and it's otherwise too close to tell if one is within that margin. Signs are counted likewise. A percentage is null where the mean size is within the margin. Agreement between methods doesn't show that they're right.", "quantities": [{"quantity": "the mean surface energy of its two faces, in J/m²", "methods_and_checks": ["Single points, in VASP unless another code is named, on r²SCAN+rVV10 structures that the learned potential PET-MAD searched, at 0 K with static nuclei. One-shot HSE06 is HSE06's energy and levels on r²SCAN+rVV10's orbitals, without self-consistency. r²SCAN+rVV10's bare surface energies, as means over Wulff shapes, against 17 measured on oxides, nearly all by calorimetry on powders: 28% off on average (our mark is 25%), and 7 are too large in size; the changes between them are 79% off (mark 50%), and 37 of 49 go the right way. This missed our marks. The measurements disagree too: monoclinic ZrO2 has 3.45 J/m² by its heat of solution (Radha et al., 2009), and 1.93 by that of adsorbing water (Drazin and Castro, 2015). r²SCAN+rVV10's shifts of the outer atoms, against 18 from diffraction on TiO2, Al2O3, MgO and ZnO: 64% off on average (our mark is 40%), and 12 are too large in size; 16 of 18 have the right sign. This missed our marks. A search with twice the effort, from another seed, found a lower form, by over 0.02 J/m², in 0 of 40 bare films that keep their phase. The largest gain was 0.00 J/m², or 0% of their mean surface energy. The records give the forms so found, but a film with no such start may have missed as much."], "members": [{"member": "2 layers", "note": "A film that we count as having left this phase is 0.38 J/m² lower in r²SCAN+rVV10. Any faces with which it leaves its phase are passed over, so its faces needn't be those that it has at other thicknesses.", "r²SCAN+rVV10": 1.948, "r²SCAN": 1.726, "PBEsol": 1.569, "LDA": 1.787, "one-shot HSE06": 1.587, "HSE06": 1.584}, {"member": "3 layers", "note": "A film that we count as having left this phase is 0.71 J/m² lower in r²SCAN+rVV10. Any faces with which it leaves its phase are passed over, so its faces needn't be those that it has at other thicknesses. It may be partway to the polar orthorhombic (Pca2₁) phase, whose crystal, turned and evenly strained, fits its middle better than its own does: the atoms are a root-mean-square 0.24 Å off, against 0.26. Its cut leaves two unlike faces.", "r²SCAN+rVV10": 2.406, "r²SCAN": 2.16, "PBEsol": 2.012, "LDA": 2.266, "one-shot HSE06": 2.029, "HSE06": 2.026}, {"member": "4 layers", "note": "A film that we count as having left this phase is 0.32 J/m² lower in r²SCAN+rVV10. Any faces with which it leaves its phase are passed over, so its faces needn't be those that it has at other thicknesses.", "r²SCAN+rVV10": 2.108, "r²SCAN": 1.871, "PBEsol": 1.719, "LDA": 1.942, "one-shot HSE06": 1.748, "HSE06": 1.744}, {"member": "5 layers", "note": "A film that we count as having left this phase is 0.43 J/m² lower in r²SCAN+rVV10. Any faces with which it leaves its phase are passed over, so its faces needn't be those that it has at other thicknesses. Its cut leaves two unlike faces.", "r²SCAN+rVV10": 2.198, "r²SCAN": 1.934, "PBEsol": 1.836, "LDA": 2.118, "one-shot HSE06": 1.815, "HSE06": 1.811}, {"member": "6 layers", "note": "A film that we count as having left this phase is 0.33 J/m² lower in r²SCAN+rVV10. Any faces with which it leaves its phase are passed over, so its faces needn't be those that it has at other thicknesses.", "r²SCAN+rVV10": 2.118, "r²SCAN": 1.878, "PBEsol": 1.726, "LDA": 1.949, "one-shot HSE06": 1.755, "HSE06": 1.752}, {"member": "7 layers", "note": "Its cut leaves two unlike faces.", "r²SCAN+rVV10": 2.181, "r²SCAN": 1.908, "PBEsol": 1.812, "LDA": 2.104, "one-shot HSE06": 1.778, "HSE06": 1.776}, {"member": "8 layers", "r²SCAN+rVV10": 2.117, "r²SCAN": 1.876, "PBEsol": 1.726, "LDA": 1.951, "one-shot HSE06": 1.754, "HSE06": 1.751}, {"member": "12 layers", "note": "A triplet of the film was tried, and didn't converge.", "r²SCAN+rVV10": 2.118, "r²SCAN": 1.878, "PBEsol": 1.723, "LDA": 1.943, "one-shot HSE06": 1.752}], "agreement": {"margin": 0.02, "all methods": {"on_each_member's_sign": {"agree": 8, "disagree": 0}, "on_each_pair's_order": {"agree": 21, "disagree": 0, "too_close_to_tell": 7}}, "r²SCAN against r²SCAN+rVV10": {"on_each_member's_sign": {"agree": 8, "disagree": 0}, "on_each_pair's_order": {"agree": 21, "disagree": 0, "too_close_to_tell": 7}, "mean_difference": -0.245, "mean_absolute_difference_as_percent_of_the_mean_size": 11.4, "mean_absolute_difference_in_changes_between_members_as_percent_of_their_mean_size": 13.3}, "PBEsol against r²SCAN+rVV10": {"on_each_member's_sign": {"agree": 8, "disagree": 0}, "on_each_pair's_order": {"agree": 21, "disagree": 0, "too_close_to_tell": 7}, "mean_difference": -0.384, "mean_absolute_difference_as_percent_of_the_mean_size": 17.9, "mean_absolute_difference_in_changes_between_members_as_percent_of_their_mean_size": 10.3}, "LDA against r²SCAN+rVV10": {"on_each_member's_sign": {"agree": 8, "disagree": 0}, "on_each_pair's_order": {"agree": 21, "disagree": 0, "too_close_to_tell": 7}, "mean_difference": -0.142, "mean_absolute_difference_as_percent_of_the_mean_size": 6.6, "mean_absolute_difference_in_changes_between_members_as_percent_of_their_mean_size": 31.5}, "one-shot HSE06 against r²SCAN+rVV10": {"on_each_member's_sign": {"agree": 8, "disagree": 0}, "on_each_pair's_order": {"agree": 21, "disagree": 0, "too_close_to_tell": 7}, "mean_difference": -0.372, "mean_absolute_difference_as_percent_of_the_mean_size": 17.3, "mean_absolute_difference_in_changes_between_members_as_percent_of_their_mean_size": 11.9}, "HSE06 against r²SCAN+rVV10": {"on_each_member's_sign": {"agree": 7, "disagree": 0}, "on_each_pair's_order": {"agree": 17, "disagree": 0, "too_close_to_tell": 4}, "mean_difference": -0.376, "mean_absolute_difference_as_percent_of_the_mean_size": 17.5, "mean_absolute_difference_in_changes_between_members_as_percent_of_their_mean_size": 11.3}}}, {"quantity": "the film's energy over the compound's usual crystal, in meV per cation", "methods_and_checks": ["Single points, in VASP unless another code is named, on r²SCAN+rVV10 structures that the learned potential PET-MAD searched, at 0 K with static nuclei. One-shot HSE06 is HSE06's energy and levels on r²SCAN+rVV10's orbitals, without self-consistency. r²SCAN+rVV10's bare surface energies, as means over Wulff shapes, against 17 measured on oxides, nearly all by calorimetry on powders: 28% off on average (our mark is 25%), and 7 are too large in size; the changes between them are 79% off (mark 50%), and 37 of 49 go the right way. This missed our marks. The measurements disagree too: monoclinic ZrO2 has 3.45 J/m² by its heat of solution (Radha et al., 2009), and 1.93 by that of adsorbing water (Drazin and Castro, 2015). r²SCAN+rVV10's shifts of the outer atoms, against 18 from diffraction on TiO2, Al2O3, MgO and ZnO: 64% off on average (our mark is 40%), and 12 are too large in size; 16 of 18 have the right sign. This missed our marks. A search with twice the effort, from another seed, found a lower form, by over 0.02 J/m², in 0 of 40 bare films that keep their phase. The largest gain was 0.00 J/m², or 0% of their mean surface energy. The records give the forms so found, but a film with no such start may have missed as much."], "members": [{"member": "2 layers", "note": "A film that we count as having left this phase is 0.38 J/m² lower in r²SCAN+rVV10. Any faces with which it leaves its phase are passed over, so its faces needn't be those that it has at other thicknesses.", "r²SCAN+rVV10": 1647.9, "r²SCAN": 1481.2, "PBEsol": 1351.5, "LDA": 1518.7, "one-shot HSE06": 1380.0, "HSE06": 1378.2}, {"member": "3 layers", "note": "A film that we count as having left this phase is 0.71 J/m² lower in r²SCAN+rVV10. Any faces with which it leaves its phase are passed over, so its faces needn't be those that it has at other thicknesses. It may be partway to the polar orthorhombic (Pca2₁) phase, whose crystal, turned and evenly strained, fits its middle better than its own does: the atoms are a root-mean-square 0.24 Å off, against 0.26. Its cut leaves two unlike faces.", "r²SCAN+rVV10": 1360.8, "r²SCAN": 1242.6, "PBEsol": 1161.2, "LDA": 1288.2, "one-shot HSE06": 1184.5, "HSE06": 1183.1}, {"member": "4 layers", "note": "A film that we count as having left this phase is 0.32 J/m² lower in r²SCAN+rVV10. Any faces with which it leaves its phase are passed over, so its faces needn't be those that it has at other thicknesses.", "r²SCAN+rVV10": 901.4, "r²SCAN": 821.2, "PBEsol": 758.8, "LDA": 837.3, "one-shot HSE06": 784.4, "HSE06": 783.5}, {"member": "5 layers", "note": "A film that we count as having left this phase is 0.43 J/m² lower in r²SCAN+rVV10. Any faces with which it leaves its phase are passed over, so its faces needn't be those that it has at other thicknesses. Its cut leaves two unlike faces.", "r²SCAN+rVV10": 755.3, "r²SCAN": 686.0, "PBEsol": 654.3, "LDA": 734.1, "one-shot HSE06": 660.8, "HSE06": 660.3}, {"member": "6 layers", "note": "A film that we count as having left this phase is 0.33 J/m² lower in r²SCAN+rVV10. Any faces with which it leaves its phase are passed over, so its faces needn't be those that it has at other thicknesses.", "r²SCAN+rVV10": 610.7, "r²SCAN": 562.6, "PBEsol": 521.5, "LDA": 569.0, "one-shot HSE06": 543.1, "HSE06": 542.8}, {"member": "7 layers", "note": "Its cut leaves two unlike faces.", "r²SCAN+rVV10": 541.5, "r²SCAN": 495.2, "PBEsol": 473.4, "LDA": 528.6, "one-shot HSE06": 478.8, "HSE06": 478.9}, {"member": "8 layers", "r²SCAN+rVV10": 463.0, "r²SCAN": 431.4, "PBEsol": 401.4, "LDA": 433.8, "one-shot HSE06": 420.8, "HSE06": 420.7}, {"member": "12 layers", "note": "A triplet of the film was tried, and didn't converge.", "r²SCAN+rVV10": 315.8, "r²SCAN": 301.1, "PBEsol": 280.9, "LDA": 296.9, "one-shot HSE06": 298.4}], "agreement": {"margin": 3.0, "all methods": {"on_each_member's_sign": {"agree": 8, "disagree": 0}, "on_each_pair's_order": {"agree": 28, "disagree": 0}}, "r²SCAN against r²SCAN+rVV10": {"on_each_member's_sign": {"agree": 8, "disagree": 0}, "on_each_pair's_order": {"agree": 28, "disagree": 0}, "mean_difference": -71.9, "mean_absolute_difference_as_percent_of_the_mean_size": 8.7, "mean_absolute_difference_in_changes_between_members_as_percent_of_their_mean_size": 10.8}, "PBEsol against r²SCAN+rVV10": {"on_each_member's_sign": {"agree": 8, "disagree": 0}, "on_each_pair's_order": {"agree": 28, "disagree": 0}, "mean_difference": -124.0, "mean_absolute_difference_as_percent_of_the_mean_size": 15.1, "mean_absolute_difference_in_changes_between_members_as_percent_of_their_mean_size": 18.3}, "LDA against r²SCAN+rVV10": {"on_each_member's_sign": {"agree": 8, "disagree": 0}, "on_each_pair's_order": {"agree": 28, "disagree": 0}, "mean_difference": -48.7, "mean_absolute_difference_as_percent_of_the_mean_size": 5.9, "mean_absolute_difference_in_changes_between_members_as_percent_of_their_mean_size": 8.1}, "one-shot HSE06 against r²SCAN+rVV10": {"on_each_member's_sign": {"agree": 8, "disagree": 0}, "on_each_pair's_order": {"agree": 28, "disagree": 0}, "mean_difference": -106.0, "mean_absolute_difference_as_percent_of_the_mean_size": 12.8, "mean_absolute_difference_in_changes_between_members_as_percent_of_their_mean_size": 17.4}, "HSE06 against r²SCAN+rVV10": {"on_each_member's_sign": {"agree": 7, "disagree": 0}, "on_each_pair's_order": {"agree": 21, "disagree": 0}, "mean_difference": -119.0, "mean_absolute_difference_as_percent_of_the_mean_size": 13.3, "mean_absolute_difference_in_changes_between_members_as_percent_of_their_mean_size": 17.5}}}, {"quantity": "the film's gap, in eV", "methods_and_checks": ["Single points, in VASP unless another code is named, on r²SCAN+rVV10 structures that the learned potential PET-MAD searched, at 0 K with static nuclei. One-shot HSE06 is HSE06's energy and levels on r²SCAN+rVV10's orbitals, without self-consistency. The crystals' ionisation energies in HSE06, one-shot or self-consistent, against 9 from photoemission on oxides and GaN: 7% off on average (our mark is 10%), and 3 are too large in size; the changes between them are 71% off (mark 50%), and 24 of 27 go the right way. This missed our marks. A search with twice the effort, from another seed, found a lower form, by over 0.02 J/m², in 0 of 40 bare films that keep their phase. The largest gain was 0.00 J/m², or 0% of their mean surface energy. The records give the forms so found, but a film with no such start may have missed as much. One-shot gaps are wider than self-consistent ones by 10% in TiO2, 32% in CeO2, and within 5% of them in our other compounds that had both."], "members": [{"member": "2 layers", "note": "A film that we count as having left this phase is 0.38 J/m² lower in r²SCAN+rVV10. Any faces with which it leaves its phase are passed over, so its faces needn't be those that it has at other thicknesses.", "r²SCAN+rVV10": 4.16, "one-shot HSE06": 5.3, "HSE06": 5.21}, {"member": "3 layers", "note": "A film that we count as having left this phase is 0.71 J/m² lower in r²SCAN+rVV10. Any faces with which it leaves its phase are passed over, so its faces needn't be those that it has at other thicknesses. It may be partway to the polar orthorhombic (Pca2₁) phase, whose crystal, turned and evenly strained, fits its middle better than its own does: the atoms are a root-mean-square 0.24 Å off, against 0.26. Its cut leaves two unlike faces.", "r²SCAN+rVV10": 3.74, "one-shot HSE06": 4.9, "HSE06": 4.78}, {"member": "4 layers", "note": "A film that we count as having left this phase is 0.32 J/m² lower in r²SCAN+rVV10. Any faces with which it leaves its phase are passed over, so its faces needn't be those that it has at other thicknesses.", "r²SCAN+rVV10": 4.12, "one-shot HSE06": 5.27, "HSE06": 5.17}, {"member": "5 layers", "note": "A film that we count as having left this phase is 0.43 J/m² lower in r²SCAN+rVV10. Any faces with which it leaves its phase are passed over, so its faces needn't be those that it has at other thicknesses. Its cut leaves two unlike faces.", "r²SCAN+rVV10": 3.79, "one-shot HSE06": 4.98, "HSE06": 4.85}, {"member": "6 layers", "note": "A film that we count as having left this phase is 0.33 J/m² lower in r²SCAN+rVV10. Any faces with which it leaves its phase are passed over, so its faces needn't be those that it has at other thicknesses.", "r²SCAN+rVV10": 4.08, "one-shot HSE06": 5.27, "HSE06": 5.17}, {"member": "7 layers", "note": "Its cut leaves two unlike faces.", "r²SCAN+rVV10": 3.86, "one-shot HSE06": 5.07, "HSE06": 4.95}, {"member": "8 layers", "r²SCAN+rVV10": 4.06, "one-shot HSE06": 5.26, "HSE06": 5.15}, {"member": "12 layers", "note": "A triplet of the film was tried, and didn't converge.", "r²SCAN+rVV10": 4.04, "one-shot HSE06": 5.25}], "agreement": {"margin": 0.05, "all methods": {"on_each_member's_sign": {"agree": 8, "disagree": 0}, "on_each_pair's_order": {"agree": 17, "disagree": 0, "too_close_to_tell": 11}}, "one-shot HSE06 against r²SCAN+rVV10": {"on_each_member's_sign": {"agree": 8, "disagree": 0}, "on_each_pair's_order": {"agree": 17, "disagree": 0, "too_close_to_tell": 11}, "mean_difference": 1.18, "mean_absolute_difference_as_percent_of_the_mean_size": 29.7, "mean_absolute_difference_in_changes_between_members_as_percent_of_their_mean_size": 17.3}, "HSE06 against r²SCAN+rVV10": {"on_each_member's_sign": {"agree": 7, "disagree": 0}, "on_each_pair's_order": {"agree": 15, "disagree": 0, "too_close_to_tell": 6}, "mean_difference": 1.07, "mean_absolute_difference_as_percent_of_the_mean_size": 26.9, "mean_absolute_difference_in_changes_between_members_as_percent_of_their_mean_size": 12.6}}}, {"quantity": "the crystal's ionisation energy through the film's faces, as their mean, in eV", "methods_and_checks": ["Single points, in VASP unless another code is named, on r²SCAN+rVV10 structures that the learned potential PET-MAD searched, at 0 K with static nuclei. One-shot HSE06 is HSE06's energy and levels on r²SCAN+rVV10's orbitals, without self-consistency. The crystals' ionisation energies in HSE06, one-shot or self-consistent, against 9 from photoemission on oxides and GaN: 7% off on average (our mark is 10%), and 3 are too large in size; the changes between them are 71% off (mark 50%), and 24 of 27 go the right way. This missed our marks. A search with twice the effort, from another seed, found a lower form, by over 0.02 J/m², in 0 of 40 bare films that keep their phase. The largest gain was 0.00 J/m², or 0% of their mean surface energy. The records give the forms so found, but a film with no such start may have missed as much. One-shot gaps are wider than self-consistent ones by 10% in TiO2, 32% in CeO2, and within 5% of them in our other compounds that had both."], "members": [{"member": "2 layers", "note": "A film that we count as having left this phase is 0.38 J/m² lower in r²SCAN+rVV10. Any faces with which it leaves its phase are passed over, so its faces needn't be those that it has at other thicknesses.", "r²SCAN+rVV10": 7.29, "one-shot HSE06": 8.06, "HSE06": 8.06}, {"member": "3 layers", "note": "A film that we count as having left this phase is 0.71 J/m² lower in r²SCAN+rVV10. Any faces with which it leaves its phase are passed over, so its faces needn't be those that it has at other thicknesses. It may be partway to the polar orthorhombic (Pca2₁) phase, whose crystal, turned and evenly strained, fits its middle better than its own does: the atoms are a root-mean-square 0.24 Å off, against 0.26. Its cut leaves two unlike faces.", "r²SCAN+rVV10": 7.75, "one-shot HSE06": 8.51, "HSE06": 8.52}, {"member": "4 layers", "note": "A film that we count as having left this phase is 0.32 J/m² lower in r²SCAN+rVV10. Any faces with which it leaves its phase are passed over, so its faces needn't be those that it has at other thicknesses.", "r²SCAN+rVV10": 7.75, "one-shot HSE06": 8.5, "HSE06": 8.51}, {"member": "5 layers", "note": "A film that we count as having left this phase is 0.43 J/m² lower in r²SCAN+rVV10. Any faces with which it leaves its phase are passed over, so its faces needn't be those that it has at other thicknesses. Its cut leaves two unlike faces.", "r²SCAN+rVV10": 7.72, "one-shot HSE06": 8.48, "HSE06": 8.47}, {"member": "6 layers", "note": "A film that we count as having left this phase is 0.33 J/m² lower in r²SCAN+rVV10. Any faces with which it leaves its phase are passed over, so its faces needn't be those that it has at other thicknesses.", "r²SCAN+rVV10": 7.77, "one-shot HSE06": 8.52, "HSE06": 8.53}, {"member": "7 layers", "note": "Its cut leaves two unlike faces.", "r²SCAN+rVV10": 7.76, "one-shot HSE06": 8.52, "HSE06": 8.51}, {"member": "8 layers", "r²SCAN+rVV10": 7.74, "one-shot HSE06": 8.5, "HSE06": 8.5}, {"member": "12 layers", "note": "A triplet of the film was tried, and didn't converge.", "r²SCAN+rVV10": 7.72, "one-shot HSE06": 8.47}], "agreement": {"margin": 0.05, "all methods": {"on_each_member's_sign": {"agree": 8, "disagree": 0}, "on_each_pair's_order": {"agree": 7, "disagree": 0, "too_close_to_tell": 21}}, "one-shot HSE06 against r²SCAN+rVV10": {"on_each_member's_sign": {"agree": 8, "disagree": 0}, "on_each_pair's_order": {"agree": 7, "disagree": 0, "too_close_to_tell": 21}, "mean_difference": 0.758, "mean_absolute_difference_as_percent_of_the_mean_size": 9.9, "mean_absolute_difference_in_changes_between_members_as_percent_of_their_mean_size": 6.0}, "HSE06 against r²SCAN+rVV10": {"on_each_member's_sign": {"agree": 7, "disagree": 0}, "on_each_pair's_order": {"agree": 6, "disagree": 0, "too_close_to_tell": 15}, "mean_difference": 0.76, "mean_absolute_difference_as_percent_of_the_mean_size": 9.9, "mean_absolute_difference_in_changes_between_members_as_percent_of_their_mean_size": 6.5}}}, {"quantity": "the mean surface stress, in N/m", "methods_and_checks": ["Single points, in VASP unless another code is named, on r²SCAN+rVV10 structures that the learned potential PET-MAD searched, at 0 K with static nuclei. One-shot HSE06 is HSE06's energy and levels on r²SCAN+rVV10's orbitals, without self-consistency. It hasn't been checked against measurements. A search with twice the effort, from another seed, found a lower form, by over 0.02 J/m², in 0 of 40 bare films that keep their phase. The largest gain was 0.00 J/m², or 0% of their mean surface energy. The records give the forms so found, but a film with no such start may have missed as much."], "members": [{"member": "2 layers", "note": "A film that we count as having left this phase is 0.38 J/m² lower in r²SCAN+rVV10. Any faces with which it leaves its phase are passed over, so its faces needn't be those that it has at other thicknesses.", "r²SCAN+rVV10": -1.97}, {"member": "3 layers", "note": "A film that we count as having left this phase is 0.71 J/m² lower in r²SCAN+rVV10. Any faces with which it leaves its phase are passed over, so its faces needn't be those that it has at other thicknesses. It may be partway to the polar orthorhombic (Pca2₁) phase, whose crystal, turned and evenly strained, fits its middle better than its own does: the atoms are a root-mean-square 0.24 Å off, against 0.26. Its cut leaves two unlike faces.", "r²SCAN+rVV10": -0.87}, {"member": "4 layers", "note": "A film that we count as having left this phase is 0.32 J/m² lower in r²SCAN+rVV10. Any faces with which it leaves its phase are passed over, so its faces needn't be those that it has at other thicknesses.", "r²SCAN+rVV10": -0.93}, {"member": "5 layers", "note": "A film that we count as having left this phase is 0.43 J/m² lower in r²SCAN+rVV10. Any faces with which it leaves its phase are passed over, so its faces needn't be those that it has at other thicknesses. Its cut leaves two unlike faces.", "r²SCAN+rVV10": 1.86}, {"member": "6 layers", "note": "A film that we count as having left this phase is 0.33 J/m² lower in r²SCAN+rVV10. Any faces with which it leaves its phase are passed over, so its faces needn't be those that it has at other thicknesses.", "r²SCAN+rVV10": -0.86}, {"member": "7 layers", "note": "Its cut leaves two unlike faces.", "r²SCAN+rVV10": 1.63}, {"member": "8 layers", "r²SCAN+rVV10": -0.78}, {"member": "12 layers", "note": "A triplet of the film was tried, and didn't converge.", "r²SCAN+rVV10": -0.95}]}]}